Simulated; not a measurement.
{"formula": "Ni3Pa(BO3)4", "space_group": "C2", "property": "band gap", "method": {"name": "HSE06, without phonons or spin–orbit coupling", "program": "dft", "known_error": "In our tests on 44 magnetic insulators of 3d metals, HSE06 missed the measured gap, mostly an edge of absorption, by 0.7 eV on average, and was usually too wide."}, "notes": ["The least direct gap is taken within one spin.", "Spin–orbit coupling, which is left out, may narrow this gap, as it does those of UO₃'s forms by 0.4 to 1.0 eV (Wei et al., 2025).", "Without it, HSE06's gaps for four of those are 0.3 to 1.3 eV wider than the measured ones.", "HSE06's band edges were sought on its k-mesh, at points where the ground state's bands lie at or near their edges, and where its own levels pointed to a narrower gap. So a place that symmetry doesn't fix is usually taken from those bands, and is only rough.", "HSE06 can hold up moments and open a false gap in a compound that is really a metal, as many with one d electron or a mixed valence are.", "HSE06 with spin–orbit coupling isn't set up here for magnets.", "Coordinates of k are in the reciprocal axes of the conventional cell.", "The remaining notes are on the crystal's structure and ground state.", "Few compounds of Pa have been made, so a missing competing phase is likelier than usual.", "r²SCAN+U can choose the wrong magnetic order, or give one to a crystal that really has none."], "caution": "The crystal's structure or ground state is in some doubt; see the notes after the results.", "structure": {"cell": {"a": 7.724, "b": 9.214, "c": 6.092, "beta": 114.11}, "sites": [["Ni", "2a", 0, 0, 0], ["Ni", "4c", 0.2158, 0.3371, 0.5369], ["Pa", "2a", 0, 0.599, 0], ["B", "2b", 0, 0.0527, 0.5], ["B", "2b", 0, 0.6084, 0.5], ["B", "4c", 0.2252, 0.2861, 0.0558], ["O", "2b", 0, 0.2002, 0.5], ["O", "2b", 0, 0.4636, 0.5], ["O", "4c", 0.0717, 0.981, 0.3596], ["O", "4c", 0.0898, 0.678, 0.3754], ["O", "4c", 0.165, 0.3846, 0.1777], ["O", "4c", 0.181, 0.8286, 0.0819], ["O", "4c", 0.2236, 0.1359, 0.0686]], "relaxed_in": "r²SCAN+U (U = 2.4 eV on Ni)", "starting_structure": "a calculated one from the Alexandria database"}, "values": {"band_gap_eV": 0.37, "gap_type": "indirect", "valence_top_at": "near k = (0.47, 0, 0.27)", "conduction_bottom_at": "Γ", "least_direct_gap_eV": 0.63, "least_direct_gap_at": "near k = (0.23, 0, 0.13)", "band_gap_with_spin_orbit_eV": null, "sizes_of_the_largest_moments_within_atomic_spheres_μB": {"Ni": 1.67, "O": 0.14}}, "ground_state": {"method": "r²SCAN+U", "program": "dft", "energy_above_hull_meV_per_atom": 86, "band_gap_eV": 0.0, "band_gap_with_spin_orbit_eV": 0.0, "magnetic_order": "ferromagnetic"}, "notes_on_the_results": {"notes": ["Both edges belong to the majority spin.", "The remaining notes are on the crystal's structure and ground state.", "The crystal's relaxation began in space group R32 with 20 atoms in the primitive cell, and didn't keep that symmetry.", "The crystal comes out as a metal with its U, which suits insulators: a U favours moments, and an order of charges or orbitals that would open a gap can be missed."]}, "run_times": {"this_property": ["HSE06 single point with band energies, 3 runs (20 atoms, 80 k-points, spin-polarised): from 11 min (bands at 7 k-points) to 28 min (bands at 9 k-points) on 16 vCPUs (Intel Xeon), summing to 51 min.", "PBEsol+U single point, 2 runs (20 atoms, 12 k-points, spin-polarised): 32 to 39 s each on 4 vCPUs (Intel Xeon).", "PBEsol+U search for the lowest filling of the orbitals (20 atoms, 12 k-points, spin-polarised, light settings): 1.9 min on 4 vCPUs (Intel Xeon).", "Together these used 14 vCPU-hours."]}}